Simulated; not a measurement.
{"formula": "CuScW2O8", "space_group": "P-1", "property": "Seebeck coefficient against doping and temperature", "of": {"carriers": "electrons"}, "method": {"name": "Boltzmann equation at a constant relaxation time, on r²SCAN's bands with spin–orbit coupling", "program": "The DFT code and BoltzTraP2 26.3.1", "known_error": "In our only tests with gaps over 1 eV in r²SCAN, on three oxides and TiCoSb, whose gaps reach 2.2 eV, it fell short of all 14 measured coefficients, typically by a third."}, "notes": ["BoltzTraP2 interpolated the bands from 327 k-points that symmetry leaves distinct, and misses further points near the edges by about 1 meV.", "Each mass is that of one parabolic band with as many electrons and the same conductivity or Seebeck coefficient. Those are of the electrons alone, and count the undoped crystal's own among them.", "The values without an axis are for grains of all orientations side by side. In so low a symmetry the axes are the conductivity's principal ones, which are found anew at each doping and temperature.", "While one sign of carrier conducts, the coefficient depends on how the relaxation time changes with energy, and not on its length. The second set of values has scattering in proportion to the density of states, which in doped crystals missed measurements by more, nearly always falling short, and sometimes had the wrong sign.", "Doping only moves the Fermi level in the static crystal's bands, which is crude at 10²¹ per cm³. Phonon drag and polarons are left out, and whether the crystal can be so doped or so heated isn't calculated.", "The remaining notes are on the crystal's structure and ground state.", "r²SCAN binds monovalent Cu in oxides too weakly against divalent Cu and the metal, by about 0.1 eV for each Cu atom in our test against measurement. So it makes Cu₂O unstable against CuO and Cu, though the real one is stable.", "r²SCAN puts Cu's and Ag's filled d levels too high, so such a compound's gap is typically 0.8 to 1.5 eV too narrow, and can close."], "caution": "Some of these results are doubtful; see the notes after them.", "values": {"net_doping_per_cm3": [1e+18, 1e+19, 1e+20, 1e+21], "seebeck_coefficient_microvolt_per_K": {"300 K": [-666, -468, -273, -107], "600 K": [-752, -554, -357, -168], "900 K": [-466, -582, -396, -201]}, "seebeck_coefficient_with_scattering_by_density_of_states_microvolt_per_K": {"300 K": [-617, -419, -224, -57], "600 K": [-697, -499, -302, -115], "900 K": [-409, -534, -349, -156]}, "seebeck_coefficient_by_axis_microvolt_per_K": {"best conducting": {"300 K": [-659, -461, -267, -103], "600 K": [-747, -549, -352, -164], "900 K": [-451, -577, -391, -196]}, "second": {"300 K": [-661, -463, -267, -92], "600 K": [-734, -536, -338, -147], "900 K": [-598, -570, -377, -182]}, "third": {"300 K": [-736, -537, -341, -161], "600 K": [-815, -618, -419, -220], "900 K": [-328, -618, -442, -241]}}, "conductivity_over_relaxation_time_1e18_per_ohm_m_s": {"300 K": [0.013, 0.13, 1.3, 11], "600 K": [0.01, 0.1, 1.0, 9.1], "900 K": [0.018, 0.081, 0.78, 7.2]}, "conductivity_over_relaxation_time_by_axis_1e18_per_ohm_m_s": {"best conducting": {"300 K": [0.021, 0.21, 2.0, 17], "600 K": [0.016, 0.16, 1.5, 14], "900 K": [0.027, 0.12, 1.2, 10]}, "second": {"300 K": [0.015, 0.15, 1.5, 12], "600 K": [0.011, 0.11, 1.1, 8.9], "900 K": [0.015, 0.077, 0.75, 6.5]}, "third": {"300 K": [0.0032, 0.032, 0.34, 4.5], "600 K": [0.0045, 0.045, 0.45, 4.9], "900 K": [0.012, 0.046, 0.45, 4.5]}}, "undoped_seebeck_coefficient_microvolt_per_K": {"600 K": -350, "900 K": -285}, "undoped_seebeck_coefficient_with_scattering_by_density_of_states_microvolt_per_K": {"600 K": -236, "900 K": -230}, "undoped_seebeck_coefficient_by_axis_microvolt_per_K": {"best conducting": {"600 K": -321, "900 K": -258}, "second": {"600 K": -727, "900 K": -497}, "third": {"600 K": 72, "900 K": -110}}, "undoped_conductivity_over_relaxation_time_1e18_per_ohm_m_s": {"600 K": 0.00029, "900 K": 0.015}, "undoped_conductivity_over_relaxation_time_by_axis_1e18_per_ohm_m_s": {"best conducting": {"600 K": 0.00044, "900 K": 0.022}, "second": {"600 K": 0.00024, "900 K": 0.012}, "third": {"600 K": 0.00018, "900 K": 0.011}}, "undoped_carriers_of_each_sign_per_cm3": {"600 K": 1.8e+16, "900 K": 1.3e+18}, "fermi_level_above_the_conduction_band_bottom_eV": {"300 K": [-0.14, -0.08, -0.02, 0.07], "600 K": [-0.34, -0.22, -0.1, 0.04], "900 K": [-0.51, -0.38, -0.2, -0.01]}, "conductivity_mass_in_electron_masses": {"300 K": [2.2, 2.2, 2.2, 2.5], "600 K": [2.7, 2.7, 2.8, 3.1], "900 K": [3.6, 3.6, 3.6, 3.9]}, "seebeck_mass_in_electron_masses": {"300 K": [3.8, 3.8, 3.8, 3.9], "600 K": [3.7, 3.7, 3.7, 3.6], "900 K": [3.4, 3.4, 3.4, 3.2]}, "highest_power_factor_over_relaxation_time_1e10_W_per_m_K2_s": {"300 K": 14, "600 K": 26, "900 K": 29}, "doping_at_that_power_factor_per_cm3": {"300 K": 5e+20, "600 K": 9e+20, "900 K": 1e+21}, "seebeck_coefficient_at_that_power_factor_microvolt_per_K": {"300 K": -144, "600 K": -174, "900 K": -201}, "gap_of_these_bands_eV": 1.08}, "structure": {"cell": {"a": 4.983, "b": 5.815, "c": 5.874, "alpha": 69.3, "beta": 65.46, "gamma": 89.54}, "sites": [["Cu", "1a", 0, 0, 0], ["Sc", "1e", 0.5, 0.5, 0], ["W", "2i", 0.2581, 0.8197, 0.4863], ["O", "2i", 0.1678, 0.1767, 0.2967], ["O", "2i", 0.2521, 0.6954, 0.251], ["O", "2i", 0.2784, 0.5617, 0.7531], ["O", "2i", 0.343, 0.0324, 0.7026]], "relaxed_in": "r²SCAN", "starting_structure": "a calculated one from the Alexandria database"}, "ground_state": {"method": "r²SCAN", "program": "dft", "energy_above_hull_meV_per_atom": 28, "magnetic_order": "none"}, "notes_on_the_results": {"notes": ["The undoped crystal's own electrons and holes change the coefficient by 10 μV/K or more up to 10¹⁹ per cm³ at 900 K, and the second set's often at heavier doping and lower temperature too. Those values hang on the gap, and on giving electrons and holes the same relaxation time. r²SCAN usually makes a gap too narrow. HSE06 gives these bands a gap of 2.08 eV.", "The bands have a gap of 1.08 eV, against a gap of 1.10 eV without spin–orbit coupling.", "Within 0.3 eV of their bottom, the conduction bands have minima at the zone-boundary point k = (0, 0.5, 0.5) (one valley). Here k is in the reciprocal axes of the conventional cell. Valleys with a barrier of under 15 meV between them count as one.", "The undoped values hang on the gap, and the coefficient above all on the assumption that electrons and holes have the same relaxation time. At 600 K they hold only for a perfect crystal, since a real one's defects can outnumber so few carriers. At 600 K the coefficient can be tens of μV/K off, since the sums count no state over 18 kT from the Fermi level. At 300 K the gap is too wide for the sums to give them.", "The highest power factor is sought among the dopings of 10¹⁷ to 10²¹ per cm³ that give the coefficient the carriers' own sign, and leave the Fermi level within 0.5 eV of the gap. At 900 K it is still rising at one of those limits.", "The remaining notes are on the crystal's structure and ground state.", "Another structure of this formula, one from the Materials Project in space group C2/c, lies 26 meV per atom below the crystal."]}, "run_times": {"this_property": ["r²SCAN+SOC single point with band energies, 2 runs (12 atoms, 64 k-points): 21 s (bands at 170 k-points) and 24 s (bands at 197 k-points) on 16 vCPUs (AMD EPYC).", "BoltzTraP2, band interpolation and Boltzmann transport (12 atoms, 11 bands, 327 irreducible k-points): 6 s on 4 vCPUs (AMD EPYC).", "BoltzTraP2, band interpolation and search for valleys (12 atoms, 11 bands, 327 irreducible k-points): 2 s on 4 vCPUs (AMD EPYC).", "Together these used 13 vCPU-minutes."]}}